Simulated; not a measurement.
{"formula": "CrMnP", "space_group": "P-62m", "property": "orbital make-up of the electronic states", "method": {"name": "r²SCAN, with Löwdin's projections of the states", "program": "our DFT code", "known_error": "In our tests on 61 crystals, our DFT code and VASP agreed within 0.05 eV on a centre and 1 point on a share nine times in ten, but another choice of orbitals often changes a share by 10 to 60% of itself, and typically moves a centre by 0.1 eV, or by 0.3 for an early metal's d and 0.7 for a metal's p."}, "notes": ["Our DFT code projects the states on free atoms' orbitals, made orthogonal by Löwdin's method, and our own script averages over energy, so counts and shares are approximate.", "A shell's centre is the mean energy of the middle 80% of its filled states, over all its element's atoms, and its marks are the means around their 10% and 90% points. Its count includes its share of the bonds, so a formally empty shell has one too.", "Energies are from the Fermi level, and states are counted down to −12 eV, or −17 for Cr 3d and P 3p. A shell may have gaps between its marks, so its centre is a mean and needn't be a level. Weight in a distant band can pull a mark far out, and the centre too.", "Densities of states are of both spins, and are converged to about 5%, except beside narrow peaks and in dips. Those at the Fermi level are averaged over about 0.1 eV, so beside a steep edge they take in its tail.", "The rest of the states lies in shells that aren't named, such as most elements' outer s, or in no orbital, as between the atoms. Most metals' empty p shells aren't projected on, so their neighbours' counts and shares take in part of that weight.", "The remaining notes are on the crystal's structure and ground state.", "r²SCAN puts the magnetic metals Cr, Fe and Co too low in energy beside many of their compounds, so one that has been made can seem unstable, most of all where that element is among its competing phases.", "r²SCAN can give a metal moments that are too large, or that the real one lacks, and can choose the wrong order.", "r²SCAN's large moments on Cr or Mn made several metals' volumes over 5% too large in our tests."], "caution": "The crystal's structure or ground state is in some doubt; see the notes after the results.", "structure": {"cell": {"a": 6.247, "c": 3.631}, "sites": [["Cr", "3f", 0.3936, 0, 0], ["Mn", "3g", 0.7419, 0, 0.5], ["P", "1a", 0, 0, 0], ["P", "2d", "1/3", "2/3", 0.5]], "relaxed_in": "r²SCAN", "starting_structure": "a calculated one from the Open Quantum Materials Database"}, "values": {"filled_shells": {"Cr 3d": {"electrons_per_atom": 5.1, "centre_eV": -2.1, "lower_mark_eV": -5.0, "upper_mark_eV": -0.6}, "Mn 3d": {"electrons_per_atom": 5.7, "centre_eV": -2.81, "lower_mark_eV": -5.2, "upper_mark_eV": -0.7}, "P 3p": {"electrons_per_atom": 4.1, "centre_eV": -4.64, "lower_mark_eV": -6.6, "upper_mark_eV": -1.4}}, "states_at_the_fermi_level_per_eV_per_atom": 0.35, "mean_states_per_eV_per_atom_in_ranges_from_the_fermi_level": {"−1.5 to 0 eV": 0.87, "−0.3 to 0 eV": 0.57, "0 to 0.3 eV": 0.34, "0 to 1.5 eV": 0.63}, "shares_at_the_fermi_level_percent": {"Mn 3d": 44, "Cr 3d": 33, "P 3p": 11, "the rest": 12}, "states_at_the_fermi_level_per_eV_per_atom_of_its_element": {"Cr 3d": 0.35, "Mn 3d": 0.46, "P 3p": 0.11}}, "ground_state": {"method": "r²SCAN", "program": "our DFT code", "energy_above_hull_meV_per_atom": 21, "magnetic_order": "ferrimagnetic"}, "notes_on_the_results": {"notes": ["Within 1.5 eV of the Fermi level the density of states, per eV and atom and averaged over about 0.1 eV, is highest (1.28) at −0.55 eV. It stays above half of that from −1.48 to −0.18 eV. Within 1.5 eV of the Fermi level it is lowest (0.29) at +0.30 eV.", "The remaining notes are on the crystal's structure and ground state.", "The crystal lies 21 meV per atom above another structure of this formula, one built by analogy with a form of CrFeP, in space group Pnma."]}, "run_times": {"this_property": ["Our DFT code, r²SCAN single point with density of states (9 atoms, 490 k-points, 2,592-point k-mesh for the density of states, spin-polarised): 39 s on 16 vCPUs (AMD EPYC)."]}}